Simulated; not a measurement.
{"formula": "KO2", "space_group": "Immm", "property": "magnetocrystalline anisotropy and orbital moments", "method": {"name": "r²SCAN with spin–orbit coupling, by second variation with a local stand-in for r²SCAN's exchange–correlation kernel in the spins' response", "program": "dft", "known_error": "On insulators with first-row d³ or high-spin d⁵ ions in our tests, it missed the measured anisotropy by up to 0.35 meV per magnetic atom."}, "notes": ["These values belong to the calculated collinear order, which may well not be the real one, and another order would have others.", "The finest k-mesh has 3,000 points, with 66 empty bands and a smearing of 0.1 eV.", "The remaining notes are on the crystal's structure and ground state.", "Where the moments lie on non-metals, the gap in r²SCAN can be far narrower than a hybrid functional's.", "r²SCAN can choose the wrong magnetic order, or give one to a crystal that really has none."], "caution": "Some of these results are doubtful; see the notes after them.", "structure": {"cell": {"a": 3.688, "b": 4.07, "c": 6.714}, "sites": [["K", "2a", 0, 0, 0], ["O", "4i", 0, 0, 0.4007]], "relaxed_in": "r²SCAN", "starting_structure": "a measured one from the Crystallography Open Database"}, "values": {"anisotropy_constant_MJ_per_m3": null}, "ground_state": {"method": "r²SCAN", "program": "dft", "energy_above_hull_meV_per_atom": 0, "magnetic_order": "ferromagnetic", "kind_of_order_is_decided_in_this_method": false}, "notes_on_the_results": {"notes": ["None of the figures below is given as a value, since r²SCAN loses the gap that the crystal has in its ground state.", "Spin–orbit coupling is added to the collinear state by second variation. In r²SCAN the spin moments within atomic spheres are O 0.33 μB. The net spin moment gives μ₀M = 0.23 T.", "The easiest direction comes out as c. Spins along b cost 0.066 meV per magnetic atom more, and along a, the hardest, 0.066. The barrier between the first two is K = 0.42 MJ/m³, to within about 0.02 from the k-points and their smearing.", "Orbital moments within atomic spheres, in second variation, with the spins along c and then along b, and positive where parallel to the atom's spin: O 0.015 and 0.000 μB.", "The remaining notes are on the crystal's structure and ground state.", "Its volume ends 8% smaller than in the measured structure from which it began, which is beyond the usual error.", "The crystal's relaxation began in space group I4/mmm with 3 atoms in the primitive cell, and didn't keep that symmetry.", "The magnetic order is undecided, since the lowest states are too close to rank with confidence."]}, "run_times": {"this_property": ["r²SCAN single point with force-theorem magnetic anisotropy, 2 runs (6 atoms, 375 k-points, spin-polarised): 17 s and 59 s (3,000-point k-mesh for the non-self-consistent bands) on 16 vCPUs (AMD EPYC).", "pymatgen, Ewald sums of magnetic dipoles: 1 s on 4 vCPUs (AMD EPYC).", "Together these used 20 vCPU-minutes."]}}